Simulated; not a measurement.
{"formula": "Tl2SiSe2S", "space_group": "C2/m", "property": "relaxed structure and formation energy", "method": {"name": "r²SCAN+rVV10", "program": "our DFT code"}, "notes": ["A learned potential took the relaxation's first steps, and DFT finished it. No distortion of lower symmetry was looked for, except any that an order of spins or orbitals brings, so the crystal may be unstable against one.", "The values with spin–orbit coupling rest on a further run, with no atom moved. All the others leave it out. In our tests on six compounds, our DFT code and VASP differed by 0.01 eV per atom on average in the coupling's effect on the formation energy.", "The hull is built from a list of measured and predicted phases of these elements, in the same method. Most of those were relaxed by a learned potential and then loosely by DFT, which in a few left the potential's cell as it was.", "Without spin–orbit coupling, which lowers free atoms of Tl, Pb, Bi and Po, the cohesive energy is too high.", "A label such as Tl1 counts that element's sites, in the structure's order.", "The gap in r²SCAN+rVV10 is typically 20 to 30% too narrow, by our tests.", "With spin–orbit coupling a gap in r²SCAN+rVV10 is usually too narrow, so it needn't be nearer the real one than the gap without."], "caution": "Some of these results are doubtful; see the notes after them.", "values": {"formation_energy_eV_per_atom": -0.61, "energy_above_hull_meV_per_atom": 0, "cohesive_energy_eV_per_atom": 3.61, "band_gap_eV": 1.9, "gap_is_direct": true, "least_direct_gap_eV": 1.9, "density_g_per_cm3": 6.24, "volume_Å3_per_atom": 27.79, "magnetic_order": "none", "formation_energy_with_spin_orbit_eV_per_atom": -0.562, "band_gap_with_spin_orbit_eV": 1.72, "least_direct_gap_with_spin_orbit_eV": 1.73, "dimensions_of_bonding": 3, "is_polar": false, "nearest_neighbours_Å": {"Si–S": 2.17, "Si–Se": 2.23, "Tl–Se": 3.09}, "neighbours": {"Tl1": "5 Se at 3.09 to 3.36 Å, 1 Si at 3.72 Å and 1 Tl at 3.79 Å", "Tl2": "5 Se at 3.19 to 3.50 Å and 1 Tl at 3.79 Å", "Si": "2 S at 2.17 Å and 2 Se at 2.23 and 2.25 Å [SiS₂Se₂ tetrahedron, angles 97 to 114°]", "Se1": "1 Si at 2.25 Å and 5 Tl at 3.09 to 3.39 Å", "Se2": "1 Si at 2.23 Å and 5 Tl at 3.18 to 3.50 Å", "S": "2 Si at 2.17 Å (83° apart)"}, "shortest_distances_of_other_pairs_Å": {"Si–Si": 2.9, "Tl–S": 3.56}, "lowest_mixture_of_other_formulas": [{"formula": "Tl2SiSe3", "space_group": "P-1", "share_of_atoms": 0.5, "formation_energy_eV_per_atom": -0.548, "structure_is_from": "the Materials Project"}, {"formula": "Tl2SiSeS2", "space_group": "P-1", "share_of_atoms": 0.5, "formation_energy_eV_per_atom": -0.654, "structure_is_from": "OQMD"}], "energy_above_that_mixture_meV_per_atom": -9}, "structure": {"cell": {"a": 12.594, "b": 6.688, "c": 9.357, "beta": 122.17}, "sites": [["Tl", "4i", 0.1119, 0, 0.3907], ["Tl", "4i", 0.2906, 0, 0.1683], ["Si", "4i", 0.3932, 0, 0.8279], ["Se", "4i", 0.1947, 0, 0.7661], ["Se", "4i", 0.4104, 0, 0.6023], ["S", "4g", 0, 0.2573, 0]], "relaxed_in": "r²SCAN+rVV10", "before_relaxation": {"source": "a calculated one from the Open Quantum Materials Database", "space_group": "C2/m", "cell": {"a": 13.294, "b": 6.83, "c": 9.72, "beta": 124.23}, "sites": [["Tl", "4i", 0.1084, 0, 0.3976], ["Tl", "4i", 0.306, 0, 0.176], ["Si", "4i", 0.3923, 0, 0.8317], ["Se", "4i", 0.2018, 0, 0.7745], ["Se", "4i", 0.3984, 0, 0.6039], ["S", "4g", 0, 0.2605, 0]]}}, "notes_on_the_results": {"notes": ["In a separate calculation of its elastic constants at 0 K, a strain lowered the structure's energy, so it came out mechanically unstable. These values are for it undistorted.", "Through its 5 Se, Tl1 shares edges with 7 Tl and 1 Si, and corners with 6 Tl (Tl–Se–Tl 69 to 178°) and 3 Si. Through its 5 Se, Tl2 shares edges with 7 Tl, and corners with 6 Tl (Tl–Se–Tl 69 to 178°) and 5 Si. Through its 2 Se and 2 S, Si shares edges with 1 Tl and 1 Si, and corners with 8 Tl.", "The formation energy is relative to hcp Tl, diamond Si, trigonal Se and orthorhombic S₈.", "Another structure of this formula, one from OQMD in space group P-1, lies 1 meV per atom below the crystal, which counts as a tie, and has nearly the same volume.", "No moments survive from a start with parallel spins.", "The band gap is direct, at a point near k = (0.03, 0.55, 0). Here k is in the reciprocal axes of the conventional cell."], "on_the_method": {"known_error": "On compounds with a large volume per atom in our tests, it missed measured formation enthalpies by 0.06 eV per atom and volumes by 1.7% on average. Its competing phases and elements may have used any of our builds. Put on one zero, their energies agreed within 0.13 meV per atom in nine of ten, but about one magnetic run in fifty ended in another state."}}, "run_times": {"relaxation_and_ground_state": ["The learned potential PET-MAD, first guess at the structure, which DFT may not use (12 atoms): 12 s on 4 vCPUs (AMD EPYC).", "Our DFT code, r²SCAN+rVV10 single point, 2 runs (12 atoms): 8 s (18 k-points) and 25 s (30 k-points, spin-polarised) on 4 vCPUs (Intel Xeon).", "Our DFT code, r²SCAN+rVV10 relaxation, 2 runs (12 atoms): 12 s (30 k-points, 8 steps) and 12 s (120 k-points, 2 steps) on 16 vCPUs (Intel Xeon).", "Our DFT code, r²SCAN+rVV10 single point with band energies, 3 runs (12 atoms, 36 k-points): from 10 s (bands at 76 k-points) to 18 s (bands at 41 k-points) on 16 vCPUs (Intel Xeon), summing to 42 s.", "Our DFT code, r²SCAN+rVV10+SOC single point with band energies, 2 runs (12 atoms, 18 k-points): 10 s (with a search for the band edges over many further k-points) and 21 s (bands at 15 k-points) on 16 vCPUs (Intel Xeon).", "Together these used 29 vCPU-minutes."]}}